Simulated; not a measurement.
{"formula": "MnNiPdPt", "space_group": "Pmmm", "property": "magnetocrystalline anisotropy and orbital moments", "method": {"name": "r²SCAN with spin–orbit coupling, in the projected form, by second variation, summed by tetrahedra", "program": "dft", "known_error": "On 20 ferromagnetic metals in our tests, given their measured structures and orders, it had the measured easy direction for 16 and the anisotropy constant within a factor of two for 10, but another order can reverse its sign. r²SCAN has no unique form for spins that can tilt. On 60 random magnets with small cells, in the DFT code but with smearing, older PAW data and coarser k-meshes, the spin–orbit part in its multicollinear form, which we trust less, differed from the projected form's by a median of 21%, and had the other sign for 6. In the projected form, second variation came within 10% of self-consistent runs for 56 of the 58 of those that had both."}, "notes": ["The anisotropy is for 0 K, and includes the dipolar energy. We haven't tested the orbital moments against measurements.", "The remaining notes are on the crystal's structure and ground state.", "r²SCAN can give a metal moments that are too large, or that the real one lacks, and can choose the wrong order."], "caution": "Some of these results are doubtful; see the notes after them.", "structure": {"cell": {"a": 3.669, "b": 3.879, "c": 3.871}, "sites": [["Mn", "1a", 0, 0, 0], ["Ni", "1g", 0, 0.5, 0.5], ["Pd", "1d", 0.5, 0, 0.5], ["Pt", "1f", 0.5, 0.5, 0]], "relaxed_in": "r²SCAN", "starting_structure": "a calculated one from the Open Quantum Materials Database"}, "values": {"anisotropy_constant_MJ_per_m3": 0.22, "anisotropy_energy_meV_per_magnetic_atom": 0.038, "easy_axis": "b", "hard_axis": "c", "direction_is_clear_of_the_k_point_error": false, "spin_magnetisation_T": 1.14, "orbital_moments_μB": {"spins along b": {"Mn": 0.011, "Ni": 0.016, "Pd": 0.017, "Pt": 0.075}, "spins along a": {"Mn": 0.016, "Ni": 0.045, "Pd": 0.004, "Pt": 0.081}}}, "ground_state": {"method": "r²SCAN", "program": "dft", "energy_above_hull_meV_per_atom": 31, "magnetic_order": "ferromagnetic"}, "notes_on_the_results": {"notes": ["Spin–orbit coupling is added to the collinear state by second variation. In r²SCAN the spin moments within atomic spheres are Mn 3.97, Ni 0.85, Pd 0.32, Pt 0.33 μB. The magnetic atoms are taken to be those of Mn and Ni.", "The easiest direction comes out as b. Spins along a cost 0.038 meV per magnetic atom more, and along c, the hardest, 0.447. The barrier between the first two is K = 0.224 MJ/m³, to within about 0.143 from the k-points and how they are summed. K is too near its error, so which direction is easier isn't settled.", "In meV per magnetic atom, the energy along a less that along b is made of −0.0016 from spin–orbit coupling in second variation with smearing, +0.0334 from removing the smearing and +0.0066 from the dipolar fields between the atoms (without a sample's shape). Half the change in each element's spin–orbit energy is Mn +0.0214, Ni −0.1857, Pd −0.2270, Pt +0.3665. That splits what two elements cause together equally between them, and would add up to the first part if second order were exact. The shares leave out what removing the smearing adds, so they are at best a rough guide to which element causes the anisotropy.", "Orbital moments are means over a site's atoms, projected on orthogonalised (Löwdin) atomic orbitals, in second variation, and positive where parallel to the atom's spin.", "The anisotropy field 2|K|/M would be 0.49 T and the hardness 0.47, but no field, magnetic hardness or energy product is given as a value, since K's sign isn't settled.", "The elements' parts nearly cancel, so second variation may be far off a self-consistent result.", "The dipolar part is summed over the spin density of the run without spin–orbit coupling. It leaves out each atom's field on itself, taking an atom to be all the points that lie nearest to it.", "In its projected form, r²SCAN sees the spin density only along the direction that is being tested, so a tilt of the spins away from that direction has no exchange field.", "By the DFT code's own check, second variation's spin–orbit part may be off even in sign, through terms of higher order in the coupling or too coarse a k-mesh.", "The finest k-mesh has 18,522 points. The directions' energies are summed on it by tetrahedra, which have no smearing but converge more slowly with the k-mesh. The density, the spin and orbital moments and the elements' shares have a Gaussian smearing of 0.1 eV. The PAW data and the cutoff, of 627 eV, are the defaults of the DFT code."]}, "run_times": {"this_property": ["r²SCAN single point (4 atoms, 686 k-points, spin-polarised): 42 s on 4 vCPUs (Intel Xeon).", "NumPy and SciPy, dipolar sum over the spin density: 3 s on 4 vCPUs (Intel Xeon).", "r²SCAN single point with force-theorem magnetic anisotropy, continued from the converged state, 2 runs (4 atoms, 686 k-points, spin-polarised): 5.7 min (5,488-point k-mesh for the non-self-consistent bands) and 14 min (18,522-point k-mesh for the non-self-consistent bands) on 4 vCPUs (Intel Xeon).", "Together these used 82 vCPU-minutes."]}}